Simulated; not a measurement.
{"formula": "KP4N7", "space_group": "Pmn2_1", "property": "effective masses", "method": {"name": "r²SCAN without spin–orbit coupling or phonons, as the bare bands' conductivity masses, averaged over each edge's carriers at 300 K", "program": "The DFT code and BoltzTraP2 26.3.1", "known_error": "We have no test on bands as narrow as its holes', whose masses depend strongly on the functional, and whose real carriers often hop as small polarons, while in our tests the electrons' masses of 12 semiconductors were 8% off HSE06's."}, "notes": ["A carrier's mass is the harmonic mean over directions.", "The distance to the next band is the least at one k-point, among the states within 0.1 eV of the edge.", "Coordinates of k are in the reciprocal axes of the conventional cell.", "The remaining notes are on the crystal's structure and ground state.", "The gap in r²SCAN is typically 20 to 30% too narrow, by our tests."], "values": {"electron_mass_mₑ": 1.1, "electron_masses_by_direction_mₑ": {"along c": 0.44, "along a": 3.8, "along b": 4.0}, "electron_density_of_states_mass_mₑ": 2.8, "effective_density_of_conduction_states_at_300_K_per_cm3": 1.2e+20, "conduction_bottom_at": "near k = (0, 0, 0.39)", "distance_to_the_next_conduction_band_eV": 0.04, "hole_mass_mₑ": 3.8, "hole_masses_by_direction_mₑ": {"along c": 2.1, "along a": 4.6, "along b": 13}, "hole_density_of_states_mass_mₑ": 7.7, "effective_density_of_valence_states_at_300_K_per_cm3": 5.4e+20, "valence_top_at": "near k = (0, 0, 0.39)", "distance_to_the_next_valence_band_eV": 0.0}, "structure": {"cell": {"a": 12.15, "b": 4.957, "c": 4.668}, "sites": [["K", "2a", 0, 0.2144, 0], ["P", "4b", 0.1187, 0.6735, 0.4893], ["P", "4b", 0.2477, 0.8211, 0.0154], ["N", "2a", 0, 0.75, 0.6022], ["N", "4b", 0.1339, 0.7494, 0.1586], ["N", "4b", 0.1486, 0.366, 0.5592], ["N", "4b", 0.2152, 0.8765, 0.6616]], "relaxed_in": "r²SCAN", "starting_structure": "a calculated one from the Alexandria database"}, "ground_state": {"method": "r²SCAN", "program": "dft", "energy_above_hull_meV_per_atom": 0, "magnetic_order": "none"}, "run_times": {"this_property": ["r²SCAN single point with band energies, 6 runs (24 atoms, 32 k-points): from 11 s (bands at 263 k-points) to 67 s (bands at 320 k-points) on 16 vCPUs, summing to 2.8 min.", "r²SCAN single point with band energies (24 atoms, 32 k-points, bands at 1 k-point): 17 s on 4 vCPUs (Intel Xeon).", "BoltzTraP2, band interpolation and Boltzmann transport (24 atoms, 6 bands, 780 irreducible k-points): 19 s on 4 vCPUs (AMD EPYC).", "Together these used 48 vCPU-minutes."]}}